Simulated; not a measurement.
{"formula": "Cu3Au4Al2", "space_group": "C2/m", "property": "optical response and colour of a metal", "method": {"name": "r²SCAN", "program": "dft", "known_error": "In our tests on 21 metals, its reflectance near 633 nm missed the measured one by 4 percentage points in the median, but by 19 to 28 in copper, TiN and AuAl₂, and in an earlier test by 38 in VN."}, "notes": ["The spectrum is that of independent particles, without local fields or spin–orbit coupling. The free electrons' damping isn't calculated, but taken as 0.1 eV. The transitions between bands are smeared by 0.1 eV, and their lifetimes, which would smooth peaks and dips, are left out.", "A reflectance is a flat surface's at normal incidence, and the colour is that of its mirror reflection in daylight. They and ε are means over polarisations. The film is free-standing and has that mean ε, and the sunlight is AM1.5G. The sphere is far smaller than the wavelength, and a value for a range is a mean over photon energy.", "r²SCAN puts the filled d bands of Cu and Au too high, so any transitions from them begin too low, in a true metal by some tenths of an eV.", "The lowest plasmon is taken as the first energy at which ε₁ rises through zero with an ε₂ under 2, or under 5 if that zero is sharp."], "structure": {"cell": {"a": 12.136, "b": 3.89, "c": 6.024, "beta": 109.4}, "sites": [["Cu", "2a", 0, 0, 0], ["Cu", "4i", 0.1075, 0, 0.6658], ["Au", "4i", 0.2275, 0, 0.2956], ["Au", "4i", 0.4496, 0, 0.6789], ["Al", "4i", 0.3445, 0, 0.007]], "relaxed_in": "r²SCAN", "starting_structure": "a calculated one from the Alexandria database"}, "values": {"unscreened_plasma_energy_of_free_electrons_eV": 7.04, "least_unscreened_plasma_energy_over_polarisations_eV": 6.66, "polarisation_of_plasmon_and_onset": "in the direction in which the crystal conducts best", "lowest_plasmon_eV": null, "interband_onset_eV": null, "reflectance_percent": {"450 nm": 57, "550 nm": 65, "633 nm": 74, "650 nm": 76}, "permittivity_at_633_nm": {"ε1": -14, "ε2": 11}, "interband_ε2": {"0.5 eV": 109, "0.75 eV": 69, "1 eV": 33, "1.25 eV": 17, "1.5 eV": 12, "2 eV": 10, "3 eV": 9.3, "5 eV": 5.0}, "plasmonic_quality_−ε1/ε2_at_633_nm": 1.3, "colour_CIELAB": {"L*": 85, "a*": 3, "b*": 8, "C*": 8}, "sunlight_absorbed_by_an_opaque_piece_percent": 23, "daylight_through_a_10_nm_film_percent": 34, "width_of_hyperbolic_range_eV": 0.0, "absorption_of_a_small_sphere_in_water_um2_per_um3": {"400 to 700 nm": 22, "700 to 1350 nm": 2.2}, "mean_interband_ε2_from_800_to_2500_nm": 42}, "ground_state": {"method": "r²SCAN", "program": "dft", "energy_above_hull_meV_per_atom": 23, "magnetic_order": "none"}, "notes_on_the_results": {"notes": ["The free electrons' plasma energy is 7.04 eV (7.4 at 23° from c, 7.0 along b and 6.7 at 42° from a). The plasmon is given for light polarised in the direction in which the crystal conducts best. That polarisation's ε₁ first rises through zero at 8.62 eV, but with an ε₂ of 3.0 that is too damped to count as a plasmon. With such a loss a zero counts only if its width is under a fifth of its energy, and this one's width is more than that energy. That polarisation has no plasmon up to 21 eV.", "For light polarised in the direction in which the crystal conducts best, the ε₂ of the transitions between bands is already over 1 at 0.3 eV, the lowest energy that is looked at, so no onset is given.", "At 633 nm, depending on the polarisation, the reflectance runs from 73 to 76%, a contrast of 3 points.", "The absorption of a small sphere of it in water has no strong, clear peak between 0.5 and 5 eV, but rises to 89 μm² per μm³ by 5 eV. The sphere's plasmon needs ε₁ near −3.5 and a small ε₂.", "From 7.91 eV to 8 eV, the highest that is looked at, ε₁ is negative for one polarisation and positive for another. But to count as hyperbolic it has to be larger in size than ε₂ in both, and no such range is 0.05 eV wide. Within that stretch it comes nearest at 7.99 eV, where ε is −0.39 + 3.4i at 3° from a and 0.02 + 3.3i along b.", "The remaining notes are on the crystal's structure and ground state.", "Another structure of this formula, one from Alexandria in space group C2/m too but with its atoms arranged differently, lies 5 meV per atom below the crystal."]}, "run_times": {"this_property": ["r²SCAN single point with independent-particle optics (9 atoms, 525 k-points, 114 bands, k·p interpolation between the k-points): 29 s on 16 vCPUs (AMD EPYC)."]}}